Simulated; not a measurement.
{"formula": "Cs2AgNbS4", "space_group": "Fddd", "property": "phonon spectrum", "method": {"name": "harmonic phonons by finite displacements in r²SCAN+rVV10", "program": "The DFT code for the forces and phonopy 4.13 for the interpolation, with our own scripts for the force constants and sums", "known_error": "In our tests of r²SCAN on insulators without moments, the highest optical frequency at Γ, without any longitudinal shift, was typically 1.3% from the measured one (91 crystals) and the entropy at 298 K 1.2% (62), with nine in ten within about 6 and 4%, but one soft polar mode was 30% too low."}, "notes": ["The force constants are from frozen waves at 5 distinct wavevectors, on a superlattice that is at least 11 Å across.", "The LO–TO splitting is from Born charges and ε∞ found by perturbation theory with r²SCAN.", "The optical frequencies at Γ are without the shift of the longitudinal modes.", "The sums over the modes are given whether or not the crystal survives to each temperature, and leave out anharmonicity and thermal expansion.", "An instability between the calculated wavevectors could be missed, as could a weak one to a uniform strain.", "The Debye temperature is that of a Debye spectrum with the same mean frequency, and can lie far from the usual one, which rests on the sound waves.", "The dispersion's lines are in the reciprocal axes of the conventional cell, and run from Γ up to the wave that doubles the primitive cell. A point with * is interpolated, which is least sure for the lowest branches, and can make a real mode imaginary. At ζ = 0 the longitudinal modes have their shift for that direction.", "Wavevectors q are in the reciprocal axes of the conventional cell. After ≡ comes the shortest equivalent one.", "The remaining notes are on the crystal's structure and ground state.", "r²SCAN+rVV10 puts Cu's and Ag's filled d levels too high, so such a compound's gap is typically 0.6 to 1.1 eV too narrow, and can close."], "structure": {"origin_choice": 2, "cell": {"a": 5.934, "b": 14.034, "c": 24.375}, "sites": [["Cs", "16g", 0.125, 0.125, 0.4453], ["Ag", "8a", 0.125, 0.125, 0.125], ["Nb", "8b", 0.125, 0.125, 0.625], ["S", "32h", 0.0924, 0.2786, 0.9297]], "relaxed_in": "r²SCAN+rVV10", "starting_structure": "a measured one from the Crystallography Open Database"}, "values": {"has_imaginary_modes": false, "highest_frequency_cm-1": 442, "optical_frequencies_at_gamma_cm-1": [16, 24, 30, 40, 41, 42, 43, 53, 59, 62, 68, 70, 70, 71, 75, 82, 84, 85, 85, 85, 87, 151, 152, 155, 155, 158, 163, 164, 168, 199, 202, 203, 203, 251, 251, 255, 256, 413, 414, 414, 420, 422, 426, 427, 439], "highest_longitudinal_frequency_at_gamma_cm-1": 440, "frequencies_at_zone_boundary_cm-1": {"q = (0, 0, 1)": [9, 9, 20, 20, 32, 32, 33, 33, 43, 43, 57, 57, 61, 61, 68, 68, 74, 74, 84, 84, 86, 86, 95, 95, 151, 151, 155, 155, 161, 161, 166, 166, 202, 202, 203, 203, 251, 251, 256, 256, 413, 413, 416, 416, 425, 425, 439, 439], "q = (1, 0, 0) ≡ (0, 1, 1)": [22, 22, 34, 34, 34, 34, 47, 47, 47, 47, 56, 56, 57, 57, 68, 68, 72, 72, 83, 83, 87, 87, 88, 88, 152, 152, 152, 152, 161, 161, 164, 164, 199, 199, 205, 205, 251, 251, 257, 257, 413, 413, 421, 421, 425, 425, 438, 438], "q = (0, 1, 0)": [27, 27, 29, 29, 41, 41, 45, 45, 48, 48, 49, 49, 60, 60, 68, 68, 70, 70, 84, 84, 87, 87, 88, 88, 152, 152, 152, 152, 161, 161, 164, 164, 199, 199, 205, 205, 251, 251, 257, 257, 413, 413, 420, 420, 428, 428, 437, 437], "q = (1/2, 1/2, 1/2)": [27, 30, 33, 35, 38, 39, 44, 44, 48, 49, 57, 58, 59, 62, 68, 70, 77, 78, 82, 85, 98, 99, 114, 114, 130, 131, 155, 155, 158, 160, 160, 161, 205, 206, 206, 207, 240, 242, 266, 266, 412, 412, 424, 425, 426, 430, 431, 439]}, "dispersion_cm-1": {"(ζ, 0, 0)": {"ζ = 0": [0, 0, 0, 16, 24, 30, 40, 41, 43, 45, 53, 59, 62, 68, 70, 70, 75, 76, 83, 84, 85, 85, 85, 87, 152, 153, 155, 155, 158, 163, 164, 168, 199, 202, 203, 203, 251, 251, 256, 258, 413, 413, 420, 422, 426, 427, 439, 440], "ζ = 1/2*": [24, 30, 32, 36, 38, 39, 42, 45, 49, 51, 58, 60, 62, 63, 63, 70, 73, 78, 83, 87, 98, 99, 114, 114, 129, 131, 155, 155, 158, 159, 160, 161, 204, 205, 206, 209, 240, 242, 266, 266, 412, 413, 424, 424, 429, 429, 433, 438], "ζ = 1": [22, 22, 34, 34, 34, 34, 47, 47, 47, 47, 56, 56, 57, 57, 68, 68, 72, 72, 83, 83, 87, 87, 88, 88, 152, 152, 152, 152, 161, 161, 164, 164, 199, 199, 205, 205, 251, 251, 257, 257, 413, 413, 421, 421, 425, 425, 438, 438]}, "(0, ζ, 0)": {"ζ = 0": [0, 0, 0, 16, 24, 30, 40, 42, 43, 43, 53, 59, 62, 68, 70, 70, 71, 75, 82, 84, 85, 85, 87, 100, 151, 152, 155, 155, 158, 163, 164, 168, 199, 202, 203, 204, 251, 251, 255, 256, 413, 413, 414, 420, 426, 427, 439, 440], "ζ = 1/2*": [14, 21, 24, 30, 35, 36, 36, 41, 44, 45, 52, 55, 60, 65, 68, 70, 72, 74, 83, 83, 85, 85, 88, 96, 151, 152, 154, 154, 159, 162, 164, 166, 199, 200, 204, 205, 251, 251, 256, 257, 413, 413, 416, 422, 424, 431, 435, 440], "ζ = 1": [27, 27, 29, 29, 41, 41, 45, 45, 48, 48, 49, 49, 60, 60, 68, 68, 70, 70, 84, 84, 87, 87, 88, 88, 152, 152, 152, 152, 161, 161, 164, 164, 199, 199, 205, 205, 251, 251, 257, 257, 413, 413, 420, 420, 428, 428, 437, 437]}, "(0, 0, ζ)": {"ζ = 0": [0, 0, 0, 16, 24, 30, 40, 41, 42, 43, 54, 59, 62, 68, 70, 70, 71, 75, 82, 84, 85, 85, 87, 100, 151, 152, 155, 155, 158, 163, 164, 168, 201, 202, 203, 203, 251, 251, 255, 256, 413, 413, 414, 420, 422, 427, 439, 440], "ζ = 1/2*": [6, 6, 18, 18, 23, 30, 38, 41, 42, 42, 55, 60, 62, 64, 68, 69, 72, 75, 83, 85, 85, 87, 89, 99, 151, 152, 155, 155, 159, 162, 164, 167, 201, 202, 203, 203, 251, 251, 255, 256, 413, 413, 415, 418, 423, 427, 439, 440], "ζ = 1": [9, 9, 20, 20, 32, 32, 33, 33, 43, 43, 57, 57, 61, 61, 68, 68, 74, 74, 84, 84, 86, 86, 95, 95, 151, 151, 155, 155, 161, 161, 166, 166, 202, 202, 203, 203, 251, 251, 256, 256, 413, 413, 416, 416, 425, 425, 439, 439]}}, "density_of_states": {"bin_width_cm-1": 25, "percent_of_modes": [2, 17, 16, 14, 1, 3, 14, 1, 8, 4, 5, 0, 0, 0, 0, 0, 9, 8]}, "mean_frequency_cm-1": 165, "mean_frequency_by_element_cm-1": {"Cs": 54, "Ag": 84, "Nb": 223, "S": 225}, "debye_temperature_of_the_mean_frequency_K": 316, "widest_gap_cm-1": 146, "branch_groups": [{"branches": 24, "range_cm-1": [0, 114], "kinetic_energy_percent": {"Cs": 50, "S": 22, "Ag": 19}}, {"branches": 8, "range_cm-1": [129, 168], "kinetic_energy_percent": {"S": 69, "Nb": 17, "Ag": 13}}, {"branches": 4, "range_cm-1": [198, 209], "kinetic_energy_percent": {"S": 92}}, {"branches": 4, "range_cm-1": [240, 266], "kinetic_energy_percent": {"S": 90}}, {"branches": 8, "range_cm-1": [412, 442], "kinetic_energy_percent": {"S": 73, "Nb": 26}}], "zero_point_energy_meV_per_atom": 30.6, "vibrational_free_energy_meV_per_atom": {"50 K": 29, "100 K": 22, "200 K": -5, "298 K": -41, "600 K": -197, "1000 K": -462}, "vibrational_entropy_J_per_K_mol_atoms": {"50 K": 8.7, "100 K": 18.3, "200 K": 31.5, "298 K": 40.4, "600 K": 57.1, "1000 K": 69.7}, "isochoric_heat_capacity_J_per_K_mol_atoms": {"50 K": 10.9, "100 K": 16.6, "200 K": 21.3, "298 K": 23.1, "600 K": 24.4, "1000 K": 24.8}, "isochoric_specific_heat_at_298_K_J_per_g_K": 0.31, "mean_on_site_force_constant_N_per_m": {"Cs": 27, "Ag": 68, "Nb": 410, "S": 126}, "rms_displacement_along_one_axis_at_298_K_Å": {"Cs": 0.179, "Ag": 0.177, "Nb": 0.124, "S": 0.155}, "rms_displacement_along_one_axis_at_0_K_Å": {"Cs": 0.053, "Ag": 0.053, "Nb": 0.041, "S": 0.061}, "rms_displacement_by_axis_at_298_K_Å": {"Cs": {"a": 0.197, "b": 0.178, "c": 0.16}, "Ag": {"a": 0.108, "b": 0.182, "c": 0.222}, "Nb": {"a": 0.099, "b": 0.133, "c": 0.138}, "S": {"a": 0.132, "b": 0.165, "c": 0.167}}}, "ground_state": {"method": "r²SCAN+rVV10", "program": "dft", "energy_above_hull_meV_per_atom": 0, "magnetic_order": "none"}, "notes_on_the_results": {"notes": ["The zone's boundary is listed only where a wave doubles the cell. The softest mode there has 46% of its kinetic energy on Cs, 21% on S, 17% on Ag and 15% on Nb."]}, "run_times": {"this_property": ["r²SCAN+rVV10 single point (16 atoms, 40 k-points): 22 s on 4 vCPUs (AMD EPYC).", "r²SCAN+rVV10 single point, 59 runs: from 9 s (16 atoms, 40 k-points) to 33 s (32 atoms, 20 k-points) on 16 vCPUs (AMD EPYC), summing to 21 min.", "r²SCAN DFPT permittivity and Born charges with their ground state (16 atoms, 40 k-points, further k-points of its own for the field's response): 33 s on 16 vCPUs (AMD EPYC).", "phonopy, phonon spectrum and thermal properties from given force constants (16 atoms): 3 s on 4 vCPUs (AMD EPYC).", "phonopy, phonon density of states from given force constants (16 atoms): 2 s on 4 vCPUs (AMD EPYC).", "phonopy, phonon dispersion from given force constants (16 atoms): 1 s on 4 vCPUs (AMD EPYC).", "Together these used 5.8 vCPU-hours."]}}